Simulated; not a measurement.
{"formula": "LuOF", "space_group": "P2_1/c", "property": "electric field gradients and quadrupole couplings", "method": {"name": "r²SCAN", "program": "dft", "known_error": "In our tests on 74 crystals, 83 quadrupole couplings of various elements lay typically 10% from the measured ones, and within 25% four times in five, though small ones can be far off."}, "notes": ["The gradients are for atoms at rest. Vzz is the tensor's principal value of largest size. A coupling is the size of eQVzz/h, for the isotope's tabulated quadrupole moment Q (Stone, IAEA, INDC(NDS)-0833, 2021).", "Spin–orbit coupling is left out, which can move the gradients at and beside Lu. In our tests it moved some heavy elements' by next to nothing, and Bi's in Bi₂Se₃ by over half.", "The remaining notes are on the crystal's structure and ground state.", "The gap in r²SCAN is typically 20 to 30% too narrow, by our tests."], "caution": "Some of these results are doubtful; see the notes after them.", "values": {"sites": {"Lu": {"Vzz_1e21_V_per_m2": 9.79, "asymmetry": 0.86, "isotope": "175Lu", "quadrupole_coupling_size_MHz": 826, "highest_NQR_line_MHz": 163}, "O": {"Vzz_1e21_V_per_m2": 0.78, "asymmetry": 0.18, "Vzz_axis": "at 80° to its shortest bond (to Lu)", "isotope": "17O", "quadrupole_coupling_size_MHz": 0.482, "highest_NQR_line_MHz": 0.144}, "F": {"Vzz_1e21_V_per_m2": -2.93, "asymmetry": 0.93}}}, "structure": {"cell": {"a": 5.471, "b": 5.394, "c": 5.489, "beta": 99.86}, "sites": [["Lu", "4e", 0.1935, 0.0261, 0.2867], ["O", "4e", 0.0395, 0.7471, 0.5105], ["F", "4e", 0.4444, 0.1786, 0.6513]], "relaxed_in": "r²SCAN", "starting_structure": "a calculated one from the Materials Project"}, "ground_state": {"method": "r²SCAN", "program": "dft", "energy_above_hull_meV_per_atom": 0, "magnetic_order": "none"}, "notes_on_the_results": {"notes": ["By Löwdin's projections, O's p orbital along the axis of Vzz holds 1.67 electrons, and the two across it 1.67 each on average. These counts move charge from anions to cations, so they compare only between sites with like neighbours, and to about 0.03 electron. In our tests an imbalance of under 0.2 electron followed the gradient poorly.", "Where the asymmetry is near 1, Vzz's sign and axis say little."]}, "run_times": {"this_property": ["r²SCAN single point with electric field gradients (12 atoms, 240 k-points): 25 s on 4 vCPUs (Intel Xeon).", "r²SCAN single point (12 atoms, 240 k-points): 35 s on 4 vCPUs (Intel Xeon).", "Together these used 4.0 vCPU-minutes."]}}